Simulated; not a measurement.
{"formula": "CaLa2Te4", "space_group": "I-42d", "property": "Bader charges", "method": {"name": "r²SCAN+rVV10, with Bader's analysis of the density", "program": "our DFT code", "known_error": "In our tests on over 100 crystals, our DFT code's and VASP's mean charges of an element differed by 0.01 e in the median, and by about 0.3 e at most, in perchlorates, where our DFT code's match a calculation with all the electrons."}, "notes": ["A Bader charge is not an oxidation state: in a salt it's usually smaller, and in an alloy it also counts how the atoms share the space.", "Our own script averages the atoms' charges, and gives any maximum of the density on a bond between two like atoms of a non-metal or metalloid to those atoms.", "The values leave out spin–orbit coupling.", "The remaining notes are on the crystal's structure and ground state.", "The gap in r²SCAN+rVV10 is typically 20 to 30% too narrow, by our tests.", "With spin–orbit coupling a gap in r²SCAN+rVV10 is usually too narrow, so it needn't be nearer the real one than the gap without."], "structure": {"cell": {"a": 9.598, "c": 9.735}, "sites": [["Ca", "4a", 0, 0, 0], ["La", "8d", 0.3739, 0.25, 0.125], ["Te", "16e", 0.0738, 0.1798, 0.3021]], "relaxed_in": "r²SCAN+rVV10", "starting_structure": "a calculated one from the Materials Project"}, "values": {"mean_charges_e": {"Ca": 1.48, "La": 1.71, "Te": -1.23}, "mean_basin_volumes_Å3": {"Ca": 15.0, "La": 23.0, "Te": 40.8}}, "ground_state": {"method": "r²SCAN+rVV10", "program": "our DFT code", "energy_above_hull_meV_per_atom": 19, "magnetic_order": "none"}, "run_times": {"this_property": ["Our DFT code, r²SCAN+rVV10 single point with Bader charges (14 atoms, 5×5×5 k-mesh): 44 s on 4 vCPUs (AMD EPYC)."]}}